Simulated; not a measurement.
{"formula": "LaGaTeO6", "space_group": "P-31c", "property": "band gap under pressure", "method": {"name": "r²SCAN, from cells of slightly less and more volume with the shape and atoms relaxed, at 0 K", "program": "dft", "known_error": "In our tests of r²SCAN on nine mostly stiff crystals without moments, the gap's dE/d ln V was on average 1.0 eV from the measured one and its dE/dP 7 meV per GPa, though a soft crystal's error per GPa can be many times that."}, "notes": ["The slopes leave out spin–orbit coupling, which can change them.", "The remaining notes are on the crystal's structure and ground state.", "The gap in r²SCAN is typically 20 to 30% too narrow, by our tests."], "values": {"gap_slope_with_pressure_meV_per_GPa": 41.7, "gap_slope_with_log_volume_eV": -5.94, "least_direct_gap_slope_with_log_volume_eV": -6.14, "hydrostatic_bulk_modulus_GPa": 143}, "structure": {"cell": {"a": 5.154, "c": 10.475}, "sites": [["La", "2b", 0, 0, 0], ["Ga", "2c", "1/3", "2/3", 0.25], ["Te", "2d", "2/3", "1/3", 0.25], ["O", "12i", 0.0083, 0.3773, 0.646]], "relaxed_in": "r²SCAN", "starting_structure": "a calculated one from the Alexandria database"}, "ground_state": {"method": "r²SCAN", "program": "dft", "energy_above_hull_meV_per_atom": 0, "band_gap_eV": 4.17, "band_gap_with_spin_orbit_eV": 4.17, "magnetic_order": "none"}, "notes_on_the_results": {"notes": ["With 2% less and more volume (steps of 0.02 in ln V), and the shape and atoms relaxed, the pressure changes by +2.98 and −2.73 GPa, which is a bulk modulus of 143 GPa. Each 1% of volume changes a by 0.25% and c by 0.50%.", "The r²SCAN gap changes by +119 meV when squeezed and by −119 meV when stretched, so dE/d ln V is −5.94 eV and dE/dP is 41.7 meV per GPa.", "The least direct gap changes by +123 meV when squeezed and by −123 meV when stretched, so its dE/d ln V is −6.14 eV and its dE/dP is 43.0 meV per GPa."]}, "run_times": {"this_property": ["r²SCAN relaxation in a fixed cell, 5 runs (18 atoms, 196 k-points): from 9 s (1 step) to 18 s (4 steps) on 16 vCPUs (AMD EPYC), summing to 63 s.", "r²SCAN single point with band energies, 3 runs (18 atoms, 48 k-points, bands at 30 k-points): 13 s each on 4 vCPUs (AMD EPYC), summing to 39 s.", "Together these used 19 vCPU-minutes."]}}